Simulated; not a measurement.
{"formula": "BiInTa2O8", "space_group": "P-1", "property": "band gap", "method": {"name": "HSE06, without phonons or spin–orbit coupling, but for the values that name the coupling", "program": "dft"}, "notes": ["The change that spin–orbit coupling makes to the gap is from HSE06 made self-consistent with it.", "Coordinates of k are in the reciprocal axes of the conventional cell."], "structure": {"cell": {"a": 5.368, "b": 7.6, "c": 7.643, "alpha": 100.68, "beta": 91.41, "gamma": 91.85}, "sites": [["Bi", "2i", 0.2477, 0.12, 0.3693], ["In", "2i", 0.2186, 0.1818, 0.8665], ["Ta", "2i", 0.2519, 0.6791, 0.8255], ["Ta", "2i", 0.2788, 0.654, 0.3196], ["O", "2i", 0.0241, 0.8347, 0.3746], ["O", "2i", 0.0694, 0.4429, 0.2918], ["O", "2i", 0.0891, 0.906, 0.8213], ["O", "2i", 0.1317, 0.6782, 0.0596], ["O", "2i", 0.3647, 0.6714, 0.5643], ["O", "2i", 0.4114, 0.4376, 0.8009], ["O", "2i", 0.4313, 0.199, 0.1037], ["O", "2i", 0.4912, 0.8877, 0.3154]], "relaxed_in": "r²SCAN", "starting_structure": "a calculated one from the Alexandria database"}, "values": {"band_gap_eV": 4.47, "gap_type": "direct", "valence_top_at": "zone-boundary point k = (0, 0.5, −0.5)", "conduction_bottom_at": "zone-boundary point k = (0, 0.5, −0.5)", "least_direct_gap_eV": 4.47, "band_gap_with_spin_orbit_eV": 4.3, "gap_type_with_spin_orbit": "indirect, but nearly direct", "least_direct_gap_with_spin_orbit_eV": 4.32}, "ground_state": {"method": "r²SCAN", "program": "dft", "energy_above_hull_meV_per_atom": 29, "band_gap_eV": 3.61, "band_gap_with_spin_orbit_eV": 3.47, "magnetic_order": "none"}, "notes_on_the_results": {"notes": ["The valence bands are as high at a point near k = (−0.17, 0.33, 0.17), to within 0.01 eV."], "on_the_method": {"known_error": "In our tests on 35 oxides of early transition metals to which it gave over 4 eV, HSE06's gap was always wider than the measured one, mostly an edge of absorption, by 1.0 eV on average."}}, "run_times": {"this_property": ["HSE06 single point with band energies, 2 runs (24 atoms): 24 s (12 k-points, bands at 4 k-points) and 43 s (18 k-points, bands at 12 k-points) on 16 vCPUs (AMD EPYC).", "HSE06+SOC single point with band energies (24 atoms, 12 k-points, bands at 4 k-points): 2.6 min on 32 vCPUs (AMD EPYC).", "Together these used 1.7 vCPU-hours."]}}